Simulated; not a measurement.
{"formula": "Sc3SnC", "space_group": "Pm-3m", "property": "surface energy and work function", "of": {"face": "(1 0 0)", "terminations": ["ScSn, with Sc2C at 2.26 Å beneath it as cut", "Sc2C, with ScSn at 2.26 Å beneath it as cut"]}, "method": {"name": "r²SCAN on a slab", "program": "dft", "known_error": "In our r²SCAN tests, work functions were 0.2 eV too low on average and up to 0.7 (37 faces of 16 crystals), and five elements' mean surface energies within 21% of measurement; compounds' are untested."}, "notes": ["The surface stress is rough: in our test on one face of a metal, it went from 0.8 to 1.9 N/m with the mesh and the thickness.", "The cut breaks 19.6 Sc–Sc (3.20 Å), 19.6 Sc–Sn (3.20 Å) and 4.9 Sc–C (2.26 Å) bonds per nm², for the two new faces together.", "The slab's two sides differ, so its energy and stress are their means, and any pair of numbers is in the order of the terminations.", "The slab is bare and stoichiometric. A learned potential (PET-OMat) chose its cut and starting positions, from which r²SCAN relaxed it, with its middle held. A reconstruction may have been missed, and no other thickness was tried.", "The values leave out spin–orbit coupling."], "structure": {"cell": {"a": 4.523}, "sites": [["Sc", "3c", 0, 0.5, 0.5], ["Sn", "1a", 0, 0, 0], ["C", "1b", 0.5, 0.5, 0.5]], "relaxed_in": "r²SCAN", "starting_structure": "a calculated one from the Materials Project", "slab": {"atoms": 15, "thickness_A": 13.6, "surface_cell": {"a": 4.52, "b": 4.52, "gamma": 90.0}}}, "values": {"mean_surface_energy_J_per_m2": 1.37, "work_function_eV": [3.49, 3.51], "mean_tensile_surface_stress_averaged_over_directions_N_per_m": 1.9, "outer_atoms_move_out_from_slab_middle_A": [{"Sc": -0.03, "Sn": -0.11}, {"Sc": 0.06, "C": -0.05}]}, "ground_state": {"method": "r²SCAN", "program": "dft", "energy_above_hull_meV_per_atom": 0, "magnetic_order": "none"}, "run_times": {"this_property": ["The learned potential PET-OMat, first guess at the structure, which DFT may not use (5 atoms): 9 s on 4 vCPUs (AMD EPYC).", "The learned potential PET-OMat, screening and relaxations of candidate slabs, 3 runs (at most 112 atoms): from 26 s (1 face) to 79 s (7 faces) on 16 vCPUs (AMD EPYC), summing to 2.3 min.", "r²SCAN relaxation in a fixed cell, 5 runs (cell with vacuum): from 13 s (15 atoms, 64 k-points, 4 steps) to 1.8 min (60 atoms, 24 k-points, 6 steps) on 16 vCPUs (AMD EPYC), summing to 4.6 min.", "r²SCAN single point, 4 runs: from 15 s (5 atoms, 2,160 k-points) to 36 s (15 atoms, 144 k-points, cell with vacuum) on 4 vCPUs (AMD EPYC), summing to 1.9 min.", "r²SCAN single point, 5 runs: from 35 s (10 atoms, 1,125 k-points) to 91 s (60 atoms, 45 k-points, cell with vacuum) on 16 vCPUs (AMD EPYC), summing to 4.3 min.", "Together these used 3.1 vCPU-hours.", "These runs were for 5 cuts of its faces together."]}}